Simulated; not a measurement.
{"formula": "NbFeAl", "space_group": "Imma", "property": "altermagnetism and spin splitting", "method": {"name": "r²SCAN", "program": "dft", "known_error": "Its classing of a given order agreed with a second analysis for all 137 antiferromagnets in our tests, so it is as sure as the calculated order and structure."}, "notes": ["The remaining notes are on the crystal's structure and ground state.", "r²SCAN can give a metal moments that are too large, or that the real one lacks, and can choose the wrong order."], "caution": "The crystal's structure or ground state is in some doubt; see the notes after the results.", "values": {"is_altermagnet": false, "largest_spin_moment_within_a_sphere_μB": 2.36, "best_other_order_less_best_altermagnet_meV_per_magnetic_atom": -172}, "structure": {"cell": {"a": 4.893, "b": 5.069, "c": 7.03}, "sites": [["Nb", "4e", 0, 0.25, 0.6277], ["Fe", "4c", 0.25, 0.25, 0.25], ["Al", "4a", 0, 0, 0]], "relaxed_in": "r²SCAN", "starting_structure": "a calculated one from the Alexandria database"}, "ground_state": {"method": "r²SCAN", "program": "dft", "energy_above_hull_meV_per_atom": 0, "magnetic_order": "antiferromagnetic"}, "notes_on_the_results": {"notes": ["In the calculated order, spins are parallel out to 2.45 Å, and opposed in half of the Fe–Fe pairs at 4.33 Å and in none at 4.89 Å. The real crystal's pattern can be another.", "It isn't an altermagnet, since a translation takes one spin's atoms to the other's, which makes the two spins' bands the same at every k-point. Of the orders that were searched, the best altermagnet lies 172 meV per Fe higher. That compares the best order of each sort on the structure and k-points of the search's rougher runs, and so leaves out what each gains by relaxing.", "The remaining notes are on the crystal's structure and ground state.", "In its magnetic order, a distortion shifts atoms by up to 0.02 Å, which is averaged out in the structure that is given."]}}